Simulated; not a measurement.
{"formula": "KPbInCl6", "space_group": "P-31c", "property": "refractive index and optical absorption", "method": {"name": "r²SCAN+rVV10 by independent particles, moved to HSE06's gap, without excitons, local fields, phonons or spin–orbit coupling", "program": "dft", "known_error": "In our tests on 54 crystals with direct gaps over 1.2 eV, it missed the refractive index measured below the gap by 3% on average, while Abbe numbers were about a quarter too high, and absorption near the edge was often only half the measured."}, "notes": ["If p, d or f levels of Pb form a band edge, spin–orbit coupling mixes them, which can brighten a weak or forbidden transition, though not one that parity forbids.", "The onsets rest on HSE06's gap, which is too narrow in such halides, and leave out excitons, which lower a real edge and so take back part of that error. In our tests on five, that gap lay from 1.5 eV under the measured edge of absorption to 0.3 above it.", "In our tests on five halides of Tl or Pb, HSE06's gap with the coupling was 0.4 to 1.0 eV narrower than the measured one.", "Coordinates of k are in the reciprocal axes of the conventional cell.", "The remaining notes are on the crystal's structure and ground state.", "Without spin–orbit coupling, the gap in r²SCAN+rVV10 of a halide of Tl or Pb is typically about 10% too narrow."], "caution": "Some of these results are doubtful; see the notes after them.", "structure": {"cell": {"a": 7.13, "c": 12.487}, "sites": [["K", "2b", 0, 0, 0], ["Pb", "2c", "1/3", "2/3", 0.25], ["In", "2d", "2/3", "1/3", 0.25], ["Cl", "12i", 0.0383, 0.3844, 0.632]], "relaxed_in": "r²SCAN+rVV10", "starting_structure": "a calculated one from the Alexandria database"}, "values": {"refractive_index_at_long_wavelengths": 1.79, "electronic_permittivity": 3.19, "refractive_index_at_589_nm": 1.82, "refractive_index_at_589_nm_by_polarisation": {"across c": 1.84, "along c": 1.79}, "birefringence_at_long_wavelengths": 0.048, "birefringence_at_589_nm": 0.053, "abbe_number": 29, "onset_of_direct_absorption_at_1_per_μm_eV": 4.87, "onset_above_band_gap_eV": 0.13, "onset_of_direct_absorption_at_10_per_μm_eV": 4.9, "direct_absorption_at_589_nm_per_μm": 0, "efficiency_of_an_ideal_solar_cell_0.5_μm_thick_by_direct_absorption_percent": 0.0}, "ground_state": {"method": "r²SCAN+rVV10", "program": "dft", "energy_above_hull_meV_per_atom": 33, "magnetic_order": "none"}, "notes_on_the_results": {"notes": ["Every transition is moved up by 0.71 eV, which makes the least direct gap 4.87 eV, as in HSE06. The band gap in HSE06 is 4.74 eV, and without phonons nothing is absorbed between the two.", "The transition across r²SCAN+rVV10's least direct gap, at a point near k = (0.26, −0.13, 0.04), is weak: its Kane energy 2|p|²/m is 0.42 eV, as a mean over polarisations (0.62 across c and 0.01 along c). The first transition at that point whose mean Kane energy is 1 eV or more lies 0.75 eV higher. But absorption is strong just above that gap, so the transition across the least direct gap doesn't describe the edge.", "The polarisations' onsets lie close together: their spread, from where one reaches 1 per μm to where all do, is 0.01 eV.", "Up to 12 eV, the mean ε₂, smoothed by 0.1 eV, has 6 peaks, of which the lowest in energy and the most prominent are 2.1 at 5.8 eV, 5.7 at 6.4 eV, 5.5 at 7.8 eV and 4.5 at 9.9 eV.", "Spin–orbit coupling, which is left out, narrows the least direct gap by 0.16 eV, and may move the onsets by as much."]}, "run_times": {"this_property": ["HSE06 single point with band energies (18 atoms, 12 k-points, bands at 4 k-points): 20 s on 16 vCPUs (AMD EPYC).", "r²SCAN+rVV10 single point with independent-particle optics (18 atoms, 48 k-points, 174 bands, k·p interpolation between the k-points): 1.8 min on 4 vCPUs (Intel Xeon).", "r²SCAN+rVV10 single point with independent-particle optics (18 atoms, 48 k-points, 1 k-point for the optics, 46 empty bands): 60 s on 4 vCPUs (Intel Xeon).", "Together these used 17 vCPU-minutes."]}}